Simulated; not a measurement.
{"reaction": "[Pd(H₂O)₄]²⁺ + C₅H₇O₂⁻ ⇌ [Pd(C₅H₇O₂)(H₂O)₂]⁺ + 2 H₂O", "what": "Binding of C₅H₇O₂⁻, to give Pd(II) with 1 × acetylacetonate, at a net charge of +1", "ligand": {"name": "acetylacetonate", "as_a_neutral_molecule": "C₅H₈O₂", "SMILES_without_its_movable_protons,_and_with_its_donors_numbered": "CC(=[O:1])[CH-:3]C(C)=[O:2]"}, "about": "An equilibrium in water at 25 °C and infinite dilution, of the sort that decides what wet etches, cleans and polishes dissolve and keep in solution. A complex here has one central atom, and is given in its lowest form found, with whatever number of bound waters that has. Ions and ligands are crossed to fill series, so many of these species would really precipitate, polymerise or react further, or form too slowly to be seen, and none of that is considered.", "series": ["Binding of C₅H₇O₂⁻, to give M(II) with 1 × acetylacetonate, at a net charge of +1", "Binding of L, with a charge of −1, to give Pd(II) with 1 × L, at a net charge of +1", "Binding of C₅H₇O₂⁻, to give Pd(II) with n × acetylacetonate, at a net charge of +2 − n"], "method": {"solvent": "There are two models of the water, both inside a continuum. The fuller one gives each solute 12 explicit outer waters, beyond any that are bound to its centre. The other has no outer waters. The continuum has no hydrogen bonds, and hydrates small or highly charged ions too weakly, so without outer waters a reaction that neutralises charge is often too favourable by many powers of ten.", "structures": "The learned potential OrbMol-v2, with a cheap continuum and corrections from DFT, searched the number of bound waters, the donors, the protons' places, the shape and the conformation. The lowest forms were then relaxed in B3LYP-D4 by PySCF, in C-PCM water with SMD's radii, with def2-SVP on H to F, def2-TZVP on heavier atoms (less the main groups' f functions), and diffuse functions on N, chalcogens and halogens. They were ranked by their free energy in ωB97M-V, the main method, less 8 kJ/mol for each bound water, which is our estimate of its gain from outer waters. The lowest was given outer waters, as were any close second and any likely form with one or two more bound waters, which may last only among outer ones. The lowest of those was then taken, by that method and the potential's vibrations, or by DFT's own where those were in doubt. It's used in every method. The model with no outer waters uses the form from which that cluster was begun, which needn't be its own lowest. Except under its clusters, a species is described below as it is with no outer waters.", "outer_waters": "The learned potential searched about 250 arrangements of the outer waters on that form, and B3LYP-D4 relaxed the whole of the likeliest cluster in which the solute keeps its protons and ligands. Its vibrations are from one-sided differences of DFT's forces, less the potential's estimate of their anharmonic error. A solute X has the chemical potential of X(H₂O)₁₂, less that of (H₂O)₁₂ at a twelfth of the liquid's concentration. One minimum so stands for the liquid's many arrangements. Bound waters may come off as it relaxes, which leaves more than 12 outer ones, and those further ones are subtracted at water's own chemical potential. The solute's conformation isn't searched again among the waters, so it may keep an inner hydrogen bond that they would really open. A free ligand, or an ion with only water's ligands, usually has the mean of two or three independent searches. Any CCSD(T) value with outer waters is ωB97M-V's, plus what CCSD(T) changes in the reaction without them, in which each proton is for this counted as H₃O⁺ less H₂O. There is none if a species has another form among the waters.", "free_energies": "All methods share the terms for nuclear motion: a rigid rotor with B3LYP-D4's unscaled harmonic vibrations, from differences of its forces, with Grimme's free-rotor entropy for modes under about 100 cm⁻¹. Small imaginary wavenumbers, which waters' nearly free turns often give, count as real. The terms include the spin's multiplicity and the symmetry number, which for a complex and its clusters is that of its donors on the nearest ideal polyhedron, halved if it's chiral and its ligand isn't. A linear complex has the whole molecule's, if that is larger. Other forms, conformers and orbital degeneracy aren't counted. Solutes are at 1 mol/L, and water is the pure liquid.", "energies": "Final energies are single points by PySCF, in the def2-TZVPD basis with density fitting, in SMD's continuum of water at 25 °C, with SMD18's radii for Br and I and at least 2 Å for each metal. Elements past Kr have def2's scalar-relativistic core potentials, and there is no other relativity, no spin–orbit coupling and no counterpoise correction. The second continuum is C-PCM, with 1.2 times the van der Waals radii (1.32 Å for H, and at least 2.4 Å for metals) and no surface tensions. The values in a vacuum are on the same structures. There most ions with two or more negative charges don't bind their last electrons, which only the basis holds in. CCSD(T) is a composite estimate of its basis limit in a vacuum, with ωB97M-V's solvation energy added: Hartree–Fock in quadruple zeta, MP2's correlation extrapolated from triple and quadruple zeta (both by PySCF), and Psi4's DLPNO-CCSD(T) less its local MP2 in triple zeta, with its normal cut-offs, but for a tight one on pairs and looser ones on triples. The bases are jun-cc-pV(n+d)Z for H, B to F and Al to Cl, cc-pwCVnZ for the d block, and aug-cc-pwCVnZ less its highest diffuse shell for the heavier p block, with core potentials from Cu on. The d block's outer cores and the heavier p block's d shells are correlated, and other cores are frozen. On 14 small reactions of ours, the local approximation was 0.014 eV (0.6% of their mean size) from canonical CCSD(T) on average, and at most 0.04 eV (3%), and bound every complex a little too weakly.", "water": "With outer waters, a water molecule's chemical potential is the step from (H₂O)₁₂ to (H₂O)₁₃, by the means of about 16 searches of each. Without them, it's that of one molecule in the continuum, at 55.34 mol/L.", "properties": "Charges, spins and Wiberg's bond orders are of ωB97M-V's orbitals in SMD, in intrinsic atomic orbitals that are built on the free atoms' Hartree–Fock orbitals. The frontier levels are that calculation's too, where the lowest empty one is often a diffuse state, and the dipole is about the centre of mass.", "tests": "Of 464 species that were searched again with twice the starts, 13 came out over 14 kJ/mol lower with outer waters, which is 2.5 powers of ten in a constant, and 13 as much higher. The largest fall was 25 kJ/mol. Of 925 searches of outer waters on ions that had several, 1 ended over 25 kJ/mol above their middle one, or the lower of two. Such a stray is left out, but wouldn't be noticed in a complex with a ligand, which nearly always has only one. In 189 reactions with no outer waters, ωB97M-V/def2-QZVPPD was 2.9 kJ/mol from the main method on average (4.2% of their free energies' mean size). In 189 reactions with no outer waters, ωB97M-V by Psi4 was 0.9 kJ/mol from the main method on average (1.3% of their free energies' mean size).", "runs": "The runs below include those on rival forms, whose warnings needn't apply to the forms that are used."}, "doubts": ["Some of these results are doubtful; see the notes after them."], "results": [{"model": "with 12 outer waters", "equation": "[Pd(H₂O)₄]²⁺ + C₅H₇O₂⁻ ⇌ [Pd(C₅H₇O₂)(H₂O)₂]⁺ + 2 H₂O", "known_error": "Against 553 binding constants that were measured, or follow from measured constants, ωB97M-V's values with 12 outer waters were 2.5 powers of ten off on average (50% of their mean size), with a mean error of +1.8. The other methods' average misses were: PBE0-D3(BJ) 3.3, r²SCAN-D4 2.9, CCSD(T) 2.5 (on 131). Between like-charged cases that differ only in the ion or the ligand, the 2741 changes were off by 67% of their measured mean size, and 92% of the 1754 of a power of ten or more had the right sign. Within one oxidation state, the 2708 changes were off by 67% of their measured mean size, and 92% of the 1736 of a power of ten or more had the right sign. The check of ωB97M-V, whose marks were 2 powers of ten, 50% and 85%, was missed. For the 172 with a ligand that we class, like this one, as binding by two donors, the mean error was +2.3, with a standard deviation of 1.8. For the 137 with this case's charges, the mean error was +1.3, with a standard deviation of 2.0. For the 11 with this ion, the mean error was +0.3, with a standard deviation of 1.9. For the 27 with this ligand, the mean error was +2.8, with a standard deviation of 1.5.", "scatter": "Independent searches of one solute's outer waters scatter by about 6 kJ/mol, which here is a standard deviation of about 1.3 in the value.", "log₁₀ K of binding": {"ωB97M-V": 14.6, "PBE0-D3(BJ)": 17.0, "r²SCAN-D4": 17.4, "CCSD(T)": 16.8}, "agreement": "The 4 methods agree in sign, and span 2.8, or 19% of ωB97M-V's value. They share the structures and the model of the water, whose errors aren't in that spread."}, {"model": "with no outer waters", "equation": "[Pd(H₂O)₄]²⁺ + C₅H₇O₂⁻ ⇌ [Pd(C₅H₇O₂)(H₂O)₂]⁺ + 2 H₂O", "known_error": "Against 553 binding constants that were measured, or follow from measured constants, ωB97M-V's values with no outer waters were 9.3 powers of ten off on average (185% of their mean size), with a mean error of +9.3. The other methods' average misses were: PBE0-D3(BJ) 10.0, r²SCAN-D4 10.1, LC-ωPBE-D3(BJ) 10.4, CCSD(T) 9.1 (on 188). Between like-charged cases that differ only in the ion or the ligand, the 2741 changes were off by 121% of their measured mean size, and 93% of the 1754 of a power of ten or more had the right sign. Within one oxidation state, the 2708 changes were off by 120% of their measured mean size, and 93% of the 1736 of a power of ten or more had the right sign. The check of ωB97M-V, whose marks were 2 powers of ten, 50% and 85%, was missed. For the 172 with a ligand that we class, like this one, as binding by two donors, the mean error was +9.8, with a standard deviation of 4.6. For the 137 with this case's charges, the mean error was +7.7, with a standard deviation of 4.2. For the 11 with this ion, the mean error was +6.0, with a standard deviation of 3.2. For the 27 with this ligand, the mean error was +10.1, with a standard deviation of 3.0.", "log₁₀ K of binding": {"ωB97M-V": 27.2, "PBE0-D3(BJ)": 29.0, "r²SCAN-D4": 30.8, "LC-ωPBE-D3(BJ)": 28.1, "CCSD(T)": 29.5}, "agreement": "The 5 methods agree in sign, and span 3.6, or 13% of ωB97M-V's value. They share the structures and the model of the water, whose errors aren't in that spread.", "in_another_continuum": {"ωB97M-V in C-PCM": 35.6}}], "free_energy's_parts_kJ_per_mol": {"ωB97M-V energy in a vacuum": -1048.1, "ωB97M-V SMD solvation": 908.8, "B3LYP-D4 nuclear motion, with spin and symmetry": -15.8, "total with no outer waters": -155.1, "ωB97M-V change to the model with outer waters": 72.0, "total with 12 outer waters": -83.1}, "species": [{"species": "[Pd(H₂O)₄]²⁺", "spin": "singlet", "spins_tried": ["singlet"], "coordination_number": 4, "shape": "square planar", "bonds_to_the_centre": [{"donor": "H₂O", "B3LYP-D4_lengths_Å": [2.037, 2.037, 2.039, 2.039], "ωB97M-V_bond_orders": [0.34, 0.34, 0.33, 0.33]}], "ωB97M-V_charges_e": {"Pd": 1.11, "H₂O, on average": 0.22}, "most_positive_proton": {"on": "O", "ωB97M-V_charge_e": 0.457, "B3LYP-D4_bond_length_Å": 0.976}, "ωB97M-V_levels_eV": {"highest filled": -11.048, "lowest empty": -1.159}, "ωB97M-V_dipole_D": 3.67, "ωB97M-V_SMD_solvation_energy_kJ_per_mol": -980.7, "CCSD_T1_diagnostic": 0.0158, "B3LYP-D4_zero_point_energy_kJ_per_mol": 270.7, "B3LYP-D4_symmetric_stretch_of_the_bonds_to_the_centre_cm⁻¹": 446, "symmetry_number": 8, "searched": {"relaxations by the learned potential": 264, "constitutions ranked by DFT": 4, "forms that DFT began to relax": 5}, "its_clusters_with_outer_waters": [{"hydrogen_bonds_given_to_the_outer_waters": 8, "hydrogen_bonds_taken_from_them": 2, "ωB97M-V_charge_on_them_e": 0.71, "B3LYP-D4_bonds_to_the_centre_Å": {"H₂O": [2.032, 2.036, 2.036, 2.044]}, "ωB97M-V_chemical_potential_less_that_with_no_outer_waters_kJ_per_mol": -66.3}, {"hydrogen_bonds_given_to_the_outer_waters": 8, "hydrogen_bonds_taken_from_them": 2, "ωB97M-V_charge_on_them_e": 0.65, "B3LYP-D4_bonds_to_the_centre_Å": {"H₂O": [2.03, 2.038, 2.04, 2.048]}, "ωB97M-V_chemical_potential_less_that_with_no_outer_waters_kJ_per_mol": -47.0}, {"hydrogen_bonds_given_to_the_outer_waters": 8, "hydrogen_bonds_taken_from_them": 2, "ωB97M-V_charge_on_them_e": 0.74, "B3LYP-D4_bonds_to_the_centre_Å": {"H₂O": [2.034, 2.034, 2.035, 2.043]}, "ωB97M-V_chemical_potential_less_that_with_no_outer_waters_kJ_per_mol": -60.4}]}, {"species": "C₅H₇O₂⁻", "spin": "singlet", "ωB97M-V_most_negative_donor's_charge_e": -0.73, "ωB97M-V_levels_eV": {"highest filled": -7.917, "lowest empty": 1.159}, "ωB97M-V_dipole_D": 3.38, "ωB97M-V_SMD_solvation_energy_kJ_per_mol": -252.1, "CCSD_T1_diagnostic": 0.0166, "B3LYP-D4_zero_point_energy_kJ_per_mol": 285.4, "symmetry_number": 1, "searched": {"relaxations by the learned potential": 176, "constitutions ranked by DFT": 1, "forms that DFT began to relax": 3}, "its_clusters_with_outer_waters": [{"hydrogen_bonds_given_to_the_outer_waters": 0, "hydrogen_bonds_taken_from_them": 6, "ωB97M-V_charge_on_them_e": -0.41, "ωB97M-V_chemical_potential_less_that_with_no_outer_waters_kJ_per_mol": -14.3}, {"hydrogen_bonds_given_to_the_outer_waters": 0, "hydrogen_bonds_taken_from_them": 5, "ωB97M-V_charge_on_them_e": -0.37, "ωB97M-V_chemical_potential_less_that_with_no_outer_waters_kJ_per_mol": -11.1}, {"hydrogen_bonds_given_to_the_outer_waters": 0, "hydrogen_bonds_taken_from_them": 5, "ωB97M-V_charge_on_them_e": -0.37, "ωB97M-V_chemical_potential_less_that_with_no_outer_waters_kJ_per_mol": -7.1}]}, {"species": "[Pd(C₅H₇O₂)(H₂O)₂]⁺", "spin": "singlet", "spins_tried": ["singlet"], "coordination_number": 4, "shape": "square planar", "opposite_each_other": ["H₂O and carbonyl O of C₅H₇O₂", "H₂O and carbonyl O of C₅H₇O₂"], "bonds_to_the_centre": [{"donor": "carbonyl O of C₅H₇O₂", "B3LYP-D4_lengths_Å": [1.965, 1.966], "ωB97M-V_bond_orders": [0.43, 0.43]}, {"donor": "H₂O", "B3LYP-D4_lengths_Å": [2.091, 2.091], "ωB97M-V_bond_orders": [0.26, 0.26]}], "ωB97M-V_charges_e": {"Pd": 1.02, "C₅H₇O₂": -0.36, "H₂O, on average": 0.17}, "most_positive_proton": {"on": "O", "ωB97M-V_charge_e": 0.448, "B3LYP-D4_bond_length_Å": 0.974}, "ωB97M-V_levels_eV": {"highest filled": -9.234, "lowest empty": -0.307}, "ωB97M-V_dipole_D": 5.95, "ωB97M-V_SMD_solvation_energy_kJ_per_mol": -262.4, "CCSD_T1_diagnostic": 0.02, "B3LYP-D4_zero_point_energy_kJ_per_mol": 428.5, "symmetry_number": 2, "searched": {"relaxations by the learned potential": 220, "constitutions ranked by DFT": 16, "forms that DFT began to relax": 6}, "B3LYP-D4_harmonic_wavenumbers_cm⁻¹": "124i 93i 64 74 86 90 136 153 174 181 229 261 275 302 398 403 445 480 566 582 588 662 683 711 734 744 820 963 974 1026 1035 1037 1050 1224 1300 1354 1358 1376 1418 1420 1426 1443 1548 1574 1588 1593 3040 3040 3117 3117 3168 3169 3233 3711 3713 3783 3785", "B3LYP-D4_atoms_Å": "Pd 0.000 0.000 0.000; C -2.544 -3.373 0.373; C -1.578 -2.292 0.767; O -1.243 -1.510 -0.198; C -1.120 -2.201 2.090; C -0.219 -1.251 2.592; C 0.185 -1.282 4.039; O 0.331 -0.307 1.913; H -2.097 -3.984 -0.428; H -3.456 -2.911 -0.038; H -2.806 -4.015 1.223; H -1.500 -2.940 2.794; H -0.315 -2.092 4.584; H 1.277 -1.410 4.107; H -0.061 -0.314 4.505; O -0.338 0.438 -2.016; O 1.268 1.659 0.114; H 0.474 0.640 -2.514; H 1.721 1.721 0.974; H -0.763 -0.298 -2.491; H 1.976 1.644 -0.555", "its_clusters_with_outer_waters": [{"hydrogen_bonds_given_to_the_outer_waters": 4, "hydrogen_bonds_taken_from_them": 3, "ωB97M-V_charge_on_them_e": 0.28, "B3LYP-D4_bonds_to_the_centre_Å": {"carbonyl O of C₅H₇O₂": [1.985, 1.988], "H₂O": [2.05, 2.07]}, "ωB97M-V_chemical_potential_less_that_with_no_outer_waters_kJ_per_mol": -14.8}], "the_first_cluster's_B3LYP-D4_atoms_Å": "Pd 0.000 0.000 0.000; C -1.820 -3.795 0.715; C -0.994 -2.564 0.957; O -0.955 -1.743 -0.035; C -0.332 -2.397 2.182; C 0.499 -1.325 2.543; C 1.184 -1.315 3.879; O 0.753 -0.300 1.812; H -1.347 -4.397 -0.078; H -2.817 -3.502 0.352; H -1.916 -4.405 1.622; H -0.462 -3.186 2.920; H 0.930 -2.199 4.477; H 2.274 -1.278 3.723; H 0.900 -0.402 4.426; O -0.823 0.351 -1.845; O 0.976 1.825 0.023; H -0.890 1.317 -2.108; H 1.832 1.708 0.536; H -0.276 -0.085 -2.563; H 1.249 2.177 -0.877; O -1.320 -0.331 -5.647; H -1.590 0.618 -5.513; H -1.197 -0.443 -6.601; O -2.072 4.512 -0.948; H -1.822 5.441 -1.065; H -1.637 4.230 -0.104; O 3.153 1.172 1.397; H 3.458 0.515 0.730; H 2.575 0.643 1.977; O -0.923 2.831 -2.739; H 0.050 2.973 -2.704; H -1.330 3.488 -2.116; O 0.552 -0.908 -3.738; H -0.019 -0.717 -4.521; H 0.243 -1.785 -3.397; O -0.717 -3.045 -2.615; H -0.863 -2.618 -1.748; H -1.522 -2.824 -3.142; O -1.993 2.247 -5.183; H -2.952 2.371 -5.111; H -1.632 2.507 -4.298; O -0.850 3.508 1.282; H -0.371 4.156 1.819; H -0.154 2.937 0.885; O -2.781 -2.260 -4.287; H -2.332 -1.542 -4.793; H -3.518 -1.824 -3.832; O 1.778 2.709 -2.336; H 2.440 3.415 -2.307; H 2.242 1.890 -2.679; O 2.876 0.405 -3.090; H 3.159 -0.003 -2.242; H 2.087 -0.116 -3.367; O 3.573 -0.725 -0.602; H 2.848 -1.341 -0.397; H 4.371 -1.277 -0.617"}], "notes_on_the_results": {"doubts": ["[Pd(H₂O)₄]²⁺: In a cluster with outer waters: It has an imaginary wavenumber of 133i cm⁻¹, which was counted as real, so it may not be a minimum.", "[Pd(C₅H₇O₂)(H₂O)₂]⁺: It has an imaginary wavenumber of 124i cm⁻¹, which was counted as real, so it may not be a minimum."]}, "run_times": ["a search by a learned potential (OrbMol-v2, with a cheap continuum), with single points by B3LYP-D4 in C-PCM water in PySCF, 3 runs (3 to 14 atoms): 18 to 142 s each on 8 vCPUs (AMD EPYC).", "relaxation of the likeliest forms by B3LYP-D4 in C-PCM water, in PySCF, 3 runs (3 to 14 atoms): 17 to 424 s each on 4 vCPUs (AMD EPYC).", "a search by a learned potential (OrbMol-v2, with a cheap continuum), with single points and forces by B3LYP-D4 in C-PCM water in PySCF (13 atoms): 104 s on 8 vCPUs (AMD EPYC).", "vibrations by B3LYP-D4 in C-PCM water, in PySCF, 3 runs (3 to 14 atoms): 5 to 297 s each on 4 vCPUs (AMD EPYC).", "def2-TZVPD single points in PySCF, in four functionals in SMD water, and in ωB97M-V also in C-PCM and a vacuum, 8 runs (3 to 21 atoms): 11 to 543 s each on 4 vCPUs (AMD EPYC).", "a search of outer waters by a learned potential (OrbMol-v2, with a cheap continuum), 7 runs (49 to 57 atoms): 503 to 1,351 s each on 32 vCPUs (AMD EPYC, Intel Xeon).", "relaxation with outer waters by B3LYP-D4 in C-PCM water, in PySCF, 7 runs (49 to 57 atoms): 524 to 2,014 s each on 16 vCPUs (AMD EPYC, Intel Xeon).", "vibrations with outer waters by B3LYP-D4 in C-PCM water, in PySCF, 14 runs (49 to 57 atoms): 952 to 2,576 s each on 32 vCPUs (AMD EPYC, Intel Xeon).", "def2-TZVPD single points in PySCF, in three functionals in SMD water, 6 runs (49 to 50 atoms): 894 to 1,220 s each on 16 vCPUs (AMD EPYC, Intel Xeon).", "a search by a learned potential (OrbMol-v2, with a cheap continuum), with single points and forces by B3LYP-D4 in C-PCM water in PySCF (27 atoms): 387 s on 16 vCPUs (AMD EPYC).", "relaxation of the likeliest forms by B3LYP-D4 in C-PCM water, in PySCF, 2 runs (21 to 24 atoms): 163 to 543 s each on 8 vCPUs (AMD EPYC, Intel Xeon).", "vibrations by B3LYP-D4 in C-PCM water, in PySCF (21 atoms): 369 s on 16 vCPUs (AMD EPYC).", "def2-TZVPD single points in PySCF, in three functionals in SMD water (57 atoms): 981 s on 32 vCPUs (Intel Xeon)."]}